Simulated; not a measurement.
{"formula": "Er2Mo2C3", "space_group": "C2/m", "property": "plasma frequency and Fermi velocity", "method": {"name": "r²SCAN", "program": "Our DFT code and BoltzTraP2 26.3.1", "known_error": "In our tests on 28 metals, its plasma frequencies missed the measured ones by 13% in the median and were mostly too high, most of all in the magnets Fe and FeSn, at 1.7 and 2.6 times the measured."}, "notes": ["BoltzTraP2 interpolated the bands from 574 irreducible k-points. The sums over the Fermi surface are at 300 K, without spin–orbit coupling. The plasma frequency is Drude's, unscreened. All electrons are taken to have one mean free path λ, which isn't calculated. Correlations that make electrons heavier are left out.", "The remaining notes are on the crystal's structure and ground state.", "Er is calculated as trivalent, with its 4f electrons held in the core, so their moment and levels are left out. Its PAW file is pslibrary's, regenerated with an added f projector that was set by agreement with VASP."], "caution": "The crystal's structure or ground state is in some doubt; see the notes after the results.", "values": {"plasma_frequency_eV": 2.96, "rms_fermi_velocity_1e5_m_per_s": 4.87, "resistivity_times_mean_free_path_1e-16_ohm_m2": 29.4, "lowest_plasma_frequency_eV": 2.33, "highest_plasma_frequency_eV": 3.43, "resistivity_times_mean_free_path_along_best_axis_1e-16_ohm_m2": 22.6, "resistivity_times_mean_free_path_along_worst_axis_1e-16_ohm_m2": 45.3}, "structure": {"cell": {"a": 11.602, "b": 3.315, "c": 5.666, "beta": 111.92}, "sites": [["Er", "4i", 0.3894, 0, 0.1738], ["Mo", "4i", 0.1566, 0, 0.3265], ["C", "2a", 0, 0, 0], ["C", "4i", 0.2481, 0, 0.735]], "relaxed_in": "r²SCAN", "starting_structure": "a measured one from the Crystallography Open Database"}, "ground_state": {"method": "r²SCAN", "program": "our DFT code", "energy_above_hull_meV_per_atom": 0, "magnetic_order_without_4f_moments": "none"}, "notes_on_the_results": {"notes": ["The plasma frequency is 3.43 eV at 25° from [101], 3.02 along b and 2.33 at 15° from [10−1], with a root mean square of 2.96. On their own k-mesh, these sums have 0.20 states per eV and atom at the Fermi level.", "The resistivity times λ is 22.6 × 10⁻¹⁶ Ω m² at 25° from [101], 27.9 along b and 45.3 at 15° from [10−1], with a harmonic mean of 29.4.", "The remaining notes are on the crystal's structure and ground state.", "Learned potentials relaxed some other structures of this formula and put them higher, and DFT didn't calculate them, so one may still be lower."]}, "run_times": {"this_property": ["Our DFT code, r²SCAN single point with band energies, 3 runs (7 atoms, 432 k-points): from 8 s (bands at 214 k-points) to 11 s (bands at 574 k-points) on 16 vCPUs (AMD EPYC), summing to 28 s.", "BoltzTraP2, band interpolation and Boltzmann transport, 2 runs (7 atoms, 4 bands): 3 s (214 irreducible k-points) and 5 s (574 irreducible k-points) on 4 vCPUs (AMD EPYC).", "Together these used 8.0 vCPU-minutes."]}}